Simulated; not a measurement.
{"formula": "Sr3Ag2Fe2O5S2", "space_group": "I4/mmm", "property": "magnetic ordering temperature, exchange couplings and magnons", "method": {"name": "r²SCAN fit to collinear orders' energies, with a classical Monte Carlo", "program": "The DFT code and UppASD 6.0.2", "known_error": "On insulators in our tests, it came within a quarter of the measured ordering temperature for 8 of 17, and was mostly too high."}, "notes": ["The couplings are from the energies of collinear orders, with the relaxed crystal held. 13 runs were made, in cells of up to 28 atoms. The k-meshes have 20 to 49 points.", "The Curie–Weiss temperature is much rougher than an ordering temperature, and can have the wrong sign where couplings compete.", "A coupling's neighbours are the number of such pairs that an atom of its first site has, on average.", "With the same couplings, quantum spins S would have mean-field and Curie–Weiss temperatures (S + 1)/S times as large as these classical ones.", "For Cr, Mn, Fe and Ni, r²SCAN's couplings are about 1.2 to 2.2 times too strong (judging by Alaei et al., arXiv:2504.15764). Classical spins order too low, which partly hides that in the temperature.", "The remaining notes are on the crystal's structure and ground state.", "r²SCAN can choose the wrong magnetic order, or give one to a crystal that really has none."], "caution": "Some of these results are doubtful; see the notes after them.", "values": {"neel_temperature_K": 613, "mean_field_temperature_K": 1370, "curie_weiss_temperature_K": -1560, "model_keeps_the_order": true, "magnon_bandwidth_meV": 146, "fastest_magnon_speed_km_per_s": 51, "mean_spins_with_what_they_induce_μB": {"Fe": 4.8}, "chief_couplings": [{"pair": "Fe–Fe", "distance_Å": 3.73, "neighbours": 1, "spins": "opposed", "J_meV": -135.5}, {"pair": "Fe–Fe", "distance_Å": 3.95, "neighbours": 4, "spins": "opposed", "J_meV": -61.1}, {"pair": "Fe–Fe", "distance_Å": 5.44, "neighbours": 4, "spins": "parallel", "J_meV": -4.2}, {"pair": "Fe–Fe", "distance_Å": 5.59, "neighbours": 4, "spins": "parallel", "J_meV": -1.9}]}, "structure": {"cell": {"a": 3.954, "c": 27.646}, "sites": [["Ag", "4d", 0, 0.5, 0.25], ["Sr", "2a", 0, 0, 0], ["Sr", "4e", 0, 0, 0.1339], ["Fe", "4e", 0, 0, 0.4325], ["O", "2b", 0, 0, 0.5], ["O", "8g", 0, 0.5, 0.0766], ["S", "4e", 0, 0, 0.3157]], "relaxed_in": "r²SCAN", "starting_structure": "a calculated one from the Alexandria database"}, "ground_state": {"method": "r²SCAN", "program": "dft", "energy_above_hull_meV_per_atom": 27, "magnetic_order": "antiferromagnetic"}, "notes_on_the_results": {"notes": ["Those differ slightly, which adds to the error of any difference between the runs, and can by itself fail a check.", "They are fitted to E = −Σ J e·e over pairs of unit vectors, so a positive J favours parallel spins. There are 6 couplings, out to 10.5 Å, which take in those of longer bonds. Of the couplings, 2 are too small to tell from none, and taken as none. The fit misses the energies by 2.8 meV per spin, where those energies span 380 meV per spin.", "All of one atom's couplings add up to: Fe +355 meV. In such a sum each counts as positive where it favours this order. In the model, parallel spins lie 380 meV per spin above this order, with the structure held.", "In the model this order is stable against every small turn, so no spiral, canting or other order lies lower.", "In one direction its order has next to no stiffness, since its layers or chains are hardly coupled or since couplings cancel, and a lone layer or chain of such spins never quite orders. So the Monte Carlo's figure is only an estimate: the temperature at which the order spreads across the finite sample that was simulated, or across one of its layers. Whether and where the real crystal orders would depend on its anisotropy and on quantum fluctuations, which are left out.", "The magnons are from linear spin-wave theory without anisotropy. The long waves' speed in the slowest direction couldn't be settled.", "The remaining notes are on the crystal's structure and ground state.", "Without a U, the gap in r²SCAN of a compound with moments on an open d shell can be several times too narrow."]}, "run_times": {"this_property": ["r²SCAN single point, 5 runs (spin-polarised): from 26 s (14 atoms, 49 k-points) to 64 s (28 atoms, 20 k-points) on 4 vCPUs (AMD EPYC), summing to 4.1 min.", "r²SCAN single point, 4 runs (28 atoms, 36 k-points, spin-polarised): 16 to 32 s each on 16 vCPUs (AMD EPYC), summing to 80 s.", "r²SCAN single point, 4 runs (spin-polarised): from 36 s (14 atoms, 49 k-points) to 98 s (28 atoms, 20 k-points) on 4 vCPUs (AMD EPYC), summing to 4.5 min.", "UppASD, classical Heisenberg Monte Carlo temperature scan with the model's ground state and spin waves (4 spins and 26 couplings per cell, supercells of some thousands of spins): 53 s on 16 vCPUs (AMD EPYC).", "Together these used 70 vCPU-minutes."]}}